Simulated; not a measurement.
{"formula": "SrLa2S2F4", "space_group": "I4/mmm", "property": "point defect", "of": {"defect": "S vacancy"}, "method": {"name": "HSE06 supercell at one k-point, with the atoms held where r²SCAN left them after a search in PBEsol, and corrected for its size", "program": "VASP 6.6.1, with our DFT code for the band gap and the permittivities, and pydefect 0.10.1 for the correction", "known_error": "Seven anion vacancies' levels were 0.5 eV from measured ones on average."}, "notes": ["Charges from +2 to 0 were calculated, in a supercell of 81 atoms whose images lie 12.2 Å apart. There, at one mean-value k-point, away from Γ, VASP relaxed five defect structures with PBEsol, and then, with r²SCAN, the best at each charge that the defect held. A relaxation stops, often at its first step in the second functional, once it is predicted to gain under 4 meV more in the first or 8 meV in the second, and that gain is counted. One that runs out of steps may have up to 50 meV left. The size correction (after Kumagai and Oba) uses a static permittivity of 11.3 to 14.9 by axis.", "The remaining notes are on the crystal's structure and ground state.", "The gap in r²SCAN is typically 20 to 30% too narrow, by our tests."], "caution": "Some of these results are doubtful; see the notes after them.", "structure": {"cell": {"a": 4.062, "c": 19.747}, "sites": [["Sr", "2a", 0, 0, 0], ["La", "4e", 0, 0, 0.345], ["S", "4e", 0, 0, 0.1966], ["F", "8g", 0, 0.5, 0.0726]], "relaxed_in": "r²SCAN", "starting_structure": "a calculated one, made by putting other elements into a structure from the Materials Project or the Crystallography Open Database and relaxing it with the learned potential PET-OMat"}, "values": {"host_band_gap_eV": 2.75, "stable_charges": [2, 1, 0], "further_charges_may_be_stable": true, "transition_levels": [{"charges": "+2/+1", "above_valence_band_eV": 2.22, "below_conduction_band_eV": 0.53}, {"charges": "+1/0", "above_valence_band_eV": null, "below_conduction_band_eV": null}]}, "ground_state": {"method": "r²SCAN", "program": "our DFT code", "energy_above_hull_meV_per_atom": 1, "magnetic_order": "none"}, "notes_on_the_results": {"notes": ["VASP then ran HSE06 on four of the defect's structures and on the perfect cell, with the atoms held. Those are the states that were stable in r²SCAN or might become so, and the hybrid hasn't tested any other charge. The valence-band top is the perfect cell's highest level, moved by r²SCAN's step from its k-point to the true top, and the gap of 2.7 eV is HSE06's by our DFT code.", "As the Fermi level rises through the gap, the defect's charge goes from +2 to +1, then 0. (+2/+1) lies 2.22 eV above the valence-band top and 0.53 eV below the conduction-band bottom. (+1/0) isn't settled: at a charge of 0, a further electron may well be held like the one before it, but this method can't show by how much. It isn't known whether the defect can turn negative.", "Counting from the valence-band top, the study from r²SCAN's energies, in the same gap, has (+2/+1) at 2.11 eV; (+1/0) not settled.", "At a charge of +2, its 5 nearest La (at first 2.93 to 2.99 Å away) move about 0.15 Å outwards, its 4 nearest F (at first 3.18 Å away) move about 0.2 Å inwards, and its 4 nearest S (at first 3.56 Å away) move about 0.15 Å inwards. At a charge of +1, with one unpaired electron and 85% of the atoms' spin on five La, its 5 nearest La (at first 2.93 to 2.99 Å away) move about 0.05 Å outwards, its 4 nearest F (at first 3.18 Å away) move about 0.1 Å inwards, and its 4 nearest S (at first 3.56 Å away) move about 0.1 Å inwards.", "In HSE06 some of the charge is in a band at a charge of 0, so that state is left out.", "Much of the conduction-band bottom lies on La, whose 4f levels r²SCAN misplaces, so the defect's levels are less sure than usual.", "These further numbers aren't settled. A state at a charge of 0 isn't counted, since some of the charge is in a band. If it is counted, then by HSE06's own states, at +2, +1 and 0, (+1/0) lies 0.56 eV inside the conduction band. The energy of so spread an electron depends on the cell. At its one k-point, the perfect crystal's lowest empty level lies 0.37 eV above the conduction-band bottom, and the electron gains up to 0.09 eV by exchange with itself.", "HSE06 often makes so wide a gap too narrow, by a few tenths of an eV or, in the widest, by over 2 eV, so levels may lie further from one edge or both than is given, and one just inside the true gap may be missed."]}, "run_times": {"this_property": ["Our DFT code, r²SCAN single point (9 atoms, 64 k-points): 6 s on 4 vCPUs (Intel Xeon).", "Our DFT code, HSE06 single point with band energies (9 atoms, 64 k-points, bands at 1 k-point): 9.2 min on 16 vCPUs (Intel Xeon).", "Our DFT code, r²SCAN single point with band energies (9 atoms, 147 k-points, bands at 4 k-points): 8 s on 4 vCPUs (Intel Xeon).", "Our DFT code, r²SCAN DFPT Γ-point phonons, permittivity and Born charges with their ground state (9 atoms, 100 k-points, further k-points of its own for the field's response): 20 s on 16 vCPUs (AMD EPYC).", "pydefect, finite-size charge corrections, 11 runs: 2 to 4 s each on 4 vCPUs, summing to 28 s.", "Its runs, timed or not, include those on the perfect crystal, and the semilocal search for the defect's structures."]}}